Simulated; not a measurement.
{"formula": "Rb4OsO4", "space_group": "I4/m", "property": "magnetic ground state among collinear orders", "method": {"name": "r²SCAN", "program": "dft", "known_error": "On insulators without a U in our tests, it told rightly whether a magnet has a net moment or is an antiferromagnet in 124 of 135, missed measured ordered moments by 0.4 μB on average, and gave an order to 9 of 22 that really have none. Its competing phases and elements may have used any of our builds. Put on one zero, their energies agreed within 0.13 meV per atom in nine of ten, but about one magnetic run in fifty ended in another state."}, "notes": ["The moments are spins alone, and a site's is that within a sphere whose radius is about 0.4 of its atom's shortest bond. That holds only a third to three quarters of a 4d or 5d ion's spin.", "The values with spin–orbit coupling rest on a further run, with no atom moved and the spins started along c. All the others leave it out.", "With spin–orbit coupling a gap in r²SCAN is usually too narrow, so it needn't be nearer the real one than the gap without.", "The magnetic orders were compared without spin–orbit coupling, which is strong on Os, and can change which is lowest."], "caution": "Some of these results are doubtful; see the notes after them.", "values": {"magnetic_order": "antiferromagnetic", "kind_of_order_is_decided_in_this_method": true, "net_moment_μB_per_formula_unit": 0.0, "site_moments_μB": {"Os": [0.81, -0.81], "O": [0.14, -0.14]}, "with_spin_orbit": {"sizes_of_spin_moments_μB": {"Os": 0.79}}, "without_it_on_the_same_k_points": {"sizes_of_spin_moments_μB": {"Os": 0.81}}, "list_of_orders": [{"order": "the ground state's order (spins opposed in all of the Os–Os pairs at 5.68 Å and half at 6.41 Å)", "energy_meV_per_magnetic_atom": -4.6}, {"order": "spins opposed in none of the Os–Os pairs at 5.68 Å and half at 6.41 Å", "energy_meV_per_magnetic_atom": -0.1}, {"order": "parallel spins", "energy_meV_per_magnetic_atom": 0}, {"order": "spins opposed in none of the Os–Os pairs at 5.68 Å and all at 6.41 Å", "energy_meV_per_magnetic_atom": 0.1}]}, "structure": {"cell": {"a": 8.12, "c": 5.68}, "sites": [["Rb", "8h", 0.2067, 0.4071, 0], ["Os", "2a", 0, 0, 0], ["O", "8h", 0.0709, 0.777, 0]], "relaxed_in": "r²SCAN", "starting_structure": "a calculated one from the Alexandria database"}, "ground_state": {"method": "r²SCAN", "program": "dft", "energy_above_hull_meV_per_atom": 0}, "notes_on_the_results": {"notes": ["By their coarse meshes of k-points, the list's energies can be several meV off.", "Spins are opposed in all of the Os–Os pairs at 5.68 Å and in half at 6.41 Å. The spins form alternating (101) layers, 4.7 Å apart.", "This is the lowest state found from five collinear starts. The list's distances and energies, per Os, are from rougher runs with fewer k-points, on the structure relaxed from parallel spins. With the full k-points, and relaxed only where that promised a gain, this state lies 4.6 meV per Os below parallel spins. Relaxing this order promised next to no gain, so its structure is the one to which the parallel start relaxed. The list leaves out the state without moments, which lies at +766.", "Without a U, the gap in r²SCAN of a compound with moments on an open d shell can be several times too narrow."]}}